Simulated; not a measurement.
{"formula": "CaAg3O4", "space_group": "Pm-3n", "property": "band gap", "method": {"name": "HSE06, without phonons or spin–orbit coupling", "program": "dft", "known_error": "In our tests HSE06 closed several narrow gaps, of up to 0.3 eV, and an optical one of 0.75 eV. A zero can also be false where the real crystal has a lower symmetry."}, "notes": ["The calculation keeps the crystal's symmetry, so it could miss a gap that needs orbitals or charges to order, or atoms to pair."], "caution": "The crystal's structure or ground state is in some doubt; see the notes after the results.", "values": {"band_gap_eV": 0.0}, "structure": {"cell": {"a": 5.98}, "sites": [["Ag", "6c", 0.25, 0, 0.5], ["Ca", "2a", 0, 0, 0], ["O", "8e", 0.25, 0.25, 0.25]], "relaxed_in": "r²SCAN", "starting_structure": "a calculated one, made by putting other elements into a structure from the Materials Project or the Crystallography Open Database and relaxing it with the learned potential PET-OMat"}, "ground_state": {"method": "r²SCAN", "program": "dft", "energy_above_hull_meV_per_atom": 12, "band_gap_eV": 0.0, "magnetic_order": "none"}, "notes_on_the_results": {"notes": ["The remaining notes are on the crystal's structure and ground state.", "By the formula's charges, there are holes on its Ag or its anions, which r²SCAN may spread too far. So the real crystal may have moments or a gap, as most other salts with such holes do in our calculations."]}, "run_times": {"this_property": ["HSE06 single point with band energies (16 atoms, 5×5×5 k-mesh, bands at 5 k-points): 35 s on 16 vCPUs (AMD EPYC).", "HSE06 single point (16 atoms, 5×5×5 k-mesh): 21 s on 16 vCPUs (AMD EPYC).", "Together these used 15 vCPU-minutes."]}}